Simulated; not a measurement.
{"material": "amorphous SiO₂/largely crystalline HfO₂ with an oxide layer of 75% Mo and 25% Pa", "family": "dipole layers between amorphous silica and largely crystalline hafnia", "design": {"dopant": "Pa", "codopant": "Mo", "share": 75}, "added_cations_1e14_per_cm2": {"Mo": 5.44, "Pa": 1.81}, "method": "Learned potentials made this structure. NEP89 quenched the two films, and PET-MAD relaxed them, and then, with every mass set to 25 u, melted the middle of the stack at 5000 K, held it at 3200 K for 4.5 ps, cooled it to 1400 K in 9 ps and then to 100 K, and relaxed it. r²SCAN at 500 eV (PAW, Γ point, dipole correction) then relaxed it for up to 12 steps, towards 0.12 eV/Å. Atoms tagged 0 stayed where the potentials put them, and those tagged 2 moved as one body. The undoped stacks' and crystalline oxides' values were calculated beforehand in the DFT code, with the same PAW files. A threshold shift is the vacuum step of a blank, which is the same stack with a layer of HfO₂, less this stack's.", "check_against_measurements": "This method missed its check: for six elements, differences between mean shifts were 0.32 V off, where 0.25 was allowed and predicting no change gives 0.44. That supports a large change's direction, and not its size. The other quantities are unchecked. No measured shift was compared for Mo. No measured shift was compared for Pa.", "limits": "There is no silicon channel, gate metal or fixed charge, and the layer was put at the interface by hand. The potentials have no explicit long-range electrostatics. PET-MAD's energies favour large dipoles more than r²SCAN's do, so it probably exaggerates differences between layers. The slab's free faces can set its gap. The melt's height is fixed by an assumed volume for each oxide, which the added thickness mostly repeats.", "note": "This is one small glass. Its step scatters from glass to glass by 0.6 to 1.2 V, depending on the layer, so only the mean of many is a prediction. A state's shares are as the DFT code divides it among the atoms, and another division would give other shares.", "zero_of_the_shifts": "The blank only adds HfO₂ to HfO₂, which should shift nothing, yet its vacuum step lies 0.26 ± 0.05 V from that of the stack with no layer, for an unknown cause. So the zero of these shifts is unsure by about that much, and those from the blank were mostly more negative than the measured ones. This layer's mean shift is negative from the blank and positive from the stack with no layer, so the calculation doesn't show which way it moves a threshold.", "threshold_shift_of_all_cells_V": {"mean": -0.238, "standard_error": 0.08, "cells": 124, "mean_from_the_stack_with_no_layer": 0.026}, "r2SCAN": {"vacuum_step_hafnia_less_silica_eV": -1.511, "slab_gap_eV": 2.375, "highest_filled_state_shares": {"O": 0.81, "Si": 0.0, "Hf": 0.03, "Mo": 0.01, "Pa": 0.16}, "lowest_empty_state_shares": {"O": 0.38, "Si": 0.0, "Hf": 0.05, "Mo": 0.56, "Pa": 0.01}, "threshold_shift_V": 0.409, "largest_force_left_eV_per_angstrom": 0.102, "dopants": {"Mo": {"effective_coordination_number": 4.2, "oxygen_bond_angstrom": 1.813, "share_of_its_oxygens_on_Si": 0.11, "share_of_its_oxygens_on_Hf": 0.48}, "Pa": {"effective_coordination_number": 5.84, "oxygen_bond_angstrom": 2.204, "share_of_its_oxygens_on_Si": 0.0, "share_of_its_oxygens_on_Hf": 0.57}}, "Si_O_Si_bridges": 46, "oxygens_on_one_Si": 4, "O_O_bonds": 0}, "structure_from_the_learned_potentials": {"cell_angstrom": [10.5, 10.5, 31.0], "elements": "O Si O Si O O Si Si O Si O Si O O O O Si O O O O Si Si O O O Si O O O O O Si O O O O Si O O O O Si O O Si Si Si O O O Si O O Si O O O O O O Si Si O O O O O Si Si Si Si O O O O O Hf O Hf O Hf O O O O Hf O O O Hf O O O Hf Hf O O O O O Hf O O O Hf O O O O O Hf Hf Hf Hf Hf Hf O O Hf O O O O Hf Hf O Hf O O Hf O Hf O O O O Hf Hf Hf O O O O O Mo Mo Mo O O O Mo O O O Pa O O O Mo O Pa O O Mo O O O O O O O O O O", "tags": "1100011110000011101010000110011010101000100101000000110010011111111111001212111211112212122112111112212212221221121221222122121222221111221212111111111111111111111111111111111", "positions_angstrom": [[2.494, 9.451, 18.097], [6.832, 2.274, 11.45], [5.775, 4.204, 5.758], [0.482, 7.724, 6.401], [7.397, 4.171, 7.768], [2.879, 3.955, 10.243], [5.54, 10.322, 11.017], [4.151, 7.951, 11.949], [6.707, 3.545, 12.422], [7.151, 4.893, 6.321], [1.87, 5.605, 8.637], [2.647, 4.184, 8.647], [4.549, 8.046, 6.659], [10.038, 4.964, 7.633], [6.914, 2.598, 9.857], [6.911, 5.314, 10.656], [6.241, 6.628, 10.06], [0.224, 9.252, 5.857], [7.476, 7.698, 9.983], [6.677, 8.81, 7.772], [5.596, 1.271, 11.714], [1.114, 0.074, 6.31], [10.056, 5.0, 6.002], [2.691, 8.866, 8.562], [0.391, 0.531, 7.678], [0.978, 4.656, 12.028], [2.453, 4.002, 11.819], [0.072, 7.45, 7.977], [1.223, 1.496, 5.528], [10.152, 5.89, 10.131], [0.273, 1.414, 12.33], [8.544, 4.627, 5.497], [2.916, 9.584, 9.995], [0.797, 4.043, 5.521], [2.618, 2.443, 12.195], [3.434, 2.932, 5.813], [6.909, 10.148, 10.161], [5.918, 7.465, 7.29], [4.088, 4.281, 7.912], [10.306, 6.548, 5.519], [3.65, 7.331, 13.348], [8.363, 1.619, 7.863], [0.286, 5.98, 8.658], [9.666, 3.365, 10.771], [2.669, 10.062, 6.363], [7.221, 5.07, 12.239], [9.507, 0.617, 8.485], [7.537, 9.067, 9.118], [5.611, 6.534, 8.583], [2.092, 7.518, 6.349], [8.942, 9.605, 8.59], [4.738, 3.371, 6.715], [8.191, 1.516, 11.93], [9.901, 0.998, 9.97], [7.131, 2.637, 8.253], [1.788, 3.089, 7.775], [8.857, 5.235, 12.394], [5.706, 2.26, 7.486], [6.842, 6.506, 6.353], [9.4, 5.952, 17.49], [4.393, 10.227, 9.882], [9.618, 1.831, 11.286], [3.152, 5.944, 14.099], [4.966, 6.957, 10.992], [3.311, 4.829, 12.913], [2.835, 8.432, 11.134], [5.16, 9.226, 12.167], [1.998, 0.287, 10.623], [1.83, 1.062, 12.046], [10.023, 4.828, 11.352], [1.808, 2.898, 6.137], [3.081, 8.616, 6.997], [1.994, 2.735, 21.072], [2.094, 9.042, 25.499], [7.369, 2.893, 19.922], [5.594, 9.04, 25.495], [2.107, 7.963, 21.602], [0.427, 6.707, 21.319], [9.107, 0.212, 21.717], [3.845, 2.642, 25.061], [2.117, 5.516, 21.877], [3.797, 1.682, 21.372], [6.085, 4.235, 18.066], [0.493, 0.151, 19.922], [3.847, 4.112, 23.67], [7.346, 4.11, 23.679], [3.748, 6.668, 21.358], [2.103, 6.599, 25.443], [2.101, 0.273, 21.852], [0.344, 4.115, 23.682], [7.344, 2.638, 25.065], [3.498, 4.344, 17.252], [3.905, 0.106, 20.069], [9.094, 6.598, 25.45], [2.078, 9.367, 20.136], [0.33, 1.539, 21.371], [10.162, 2.491, 19.469], [9.134, 7.996, 21.612], [3.878, 8.118, 19.832], [2.098, 3.79, 25.491], [7.348, 1.385, 23.479], [6.178, 7.081, 14.894], [3.852, 6.64, 23.485], [0.336, 1.389, 23.484], [9.089, 5.467, 21.811], [5.597, 5.229, 23.967], [0.342, 9.36, 23.685], [7.347, 6.638, 23.488], [5.553, 2.771, 21.676], [3.843, 9.36, 23.678], [9.092, 3.789, 25.499], [7.5, 6.87, 21.304], [5.626, 4.115, 20.132], [3.846, 7.891, 25.071], [9.221, 9.346, 20.012], [0.344, 7.893, 25.078], [9.094, 5.23, 23.975], [0.382, 8.124, 19.783], [5.595, 1.346, 25.431], [7.344, 7.89, 25.075], [3.843, 1.385, 23.479], [5.566, 0.284, 21.825], [7.346, 9.357, 23.68], [5.596, 6.596, 25.444], [7.445, 6.383, 17.897], [0.343, 2.642, 25.069], [3.81, 5.301, 19.845], [5.595, 10.474, 23.962], [0.346, 6.641, 23.493], [9.092, 9.041, 25.503], [2.093, 10.477, 23.968], [5.592, 3.788, 25.491], [7.345, 1.54, 21.402], [1.717, 2.041, 18.116], [5.63, 5.556, 21.735], [4.104, 2.782, 19.599], [2.092, 1.35, 25.435], [9.092, 10.478, 23.968], [9.077, 4.066, 20.256], [2.097, 5.231, 23.969], [4.939, 8.461, 15.65], [9.09, 1.347, 25.442], [0.836, 0.55, 16.11], [9.146, 2.765, 21.77], [5.841, 8.152, 21.297], [10.429, 1.378, 17.842], [5.141, 4.41, 16.513], [0.589, 6.046, 16.591], [6.761, 5.516, 16.026], [2.245, 8.744, 15.455], [5.283, 2.999, 15.629], [8.764, 8.706, 15.192], [10.149, 7.538, 15.694], [7.596, 7.862, 16.394], [1.75, 6.742, 17.676], [2.233, 3.863, 19.079], [8.589, 10.32, 15.625], [0.371, 5.109, 19.914], [0.845, 4.364, 16.935], [5.488, 9.574, 20.148], [4.401, 5.797, 15.178], [3.882, 8.145, 17.419], [5.389, 6.784, 17.835], [9.507, 2.398, 16.903], [1.346, 10.016, 14.766], [7.645, 8.299, 13.877], [7.214, 10.394, 20.082], [5.573, 9.494, 18.401], [1.762, 5.977, 14.927], [2.336, 0.179, 13.335], [7.872, 7.85, 19.36], [10.408, 9.374, 13.996], [9.35, 10.472, 18.153], [6.441, 6.048, 13.209], [7.464, 5.417, 19.814]]}, "structure_after_r2SCAN": {"cell_angstrom": [10.5, 10.5, 31.0], "elements": "O Si O Si O O Si Si O Si O Si O O O O Si O O O O Si Si O O O Si O O O O O Si O O O O Si O O O O Si O O Si Si Si O O O Si O O Si O O O O O O Si Si O O O O O Si Si Si Si O O O O O Hf O Hf O Hf O O O O Hf O O O Hf O O O Hf Hf O O O O O Hf O O O Hf O O O O O Hf Hf Hf Hf Hf Hf O O Hf O O O O Hf Hf O Hf O O Hf O Hf O O O O Hf Hf Hf O O O O O Mo Mo Mo O O O Mo O O O Pa O O O Mo O Pa O O Mo O O O O O O O O O O", "tags": "1100011110000011101010000110011010101000100101000000110010011111111111001212111211112212122112111112212212221221121221222122121222221111221212111111111111111111111111111111111", "positions_angstrom": [[3.26, 9.238, 18.004], [6.887, 2.265, 11.455], [5.775, 4.204, 5.758], [0.482, 7.724, 6.401], [7.397, 4.171, 7.768], [2.931, 3.921, 10.224], [5.595, 10.3, 11.036], [4.305, 7.852, 11.927], [6.745, 3.575, 12.375], [7.151, 4.893, 6.321], [1.87, 5.605, 8.637], [2.647, 4.184, 8.647], [4.549, 8.046, 6.659], [10.038, 4.964, 7.633], [6.948, 2.584, 9.86], [7.109, 5.277, 10.548], [6.336, 6.57, 10.018], [0.224, 9.252, 5.857], [7.516, 7.69, 9.958], [6.677, 8.81, 7.772], [5.667, 1.244, 11.747], [1.114, 0.074, 6.31], [10.056, 5.0, 6.002], [2.691, 8.866, 8.562], [0.391, 0.531, 7.678], [1.195, 4.803, 12.073], [2.573, 3.969, 11.809], [0.072, 7.45, 7.977], [1.223, 1.496, 5.528], [10.2, 5.832, 10.145], [0.307, 1.137, 12.388], [8.544, 4.627, 5.497], [2.972, 9.518, 10.01], [0.797, 4.043, 5.521], [2.528, 2.403, 12.164], [3.434, 2.932, 5.813], [6.947, 10.156, 10.162], [5.918, 7.465, 7.29], [4.088, 4.281, 7.912], [10.306, 6.548, 5.519], [3.832, 7.164, 13.295], [8.363, 1.619, 7.863], [0.286, 5.98, 8.658], [10.025, 3.274, 10.89], [2.669, 10.062, 6.363], [7.385, 5.044, 12.137], [9.507, 0.617, 8.485], [7.537, 9.067, 9.118], [5.611, 6.534, 8.583], [2.092, 7.518, 6.349], [8.942, 9.605, 8.59], [4.738, 3.371, 6.715], [8.266, 1.57, 11.954], [9.902, 0.973, 9.974], [7.131, 2.637, 8.253], [1.788, 3.089, 7.775], [9.004, 5.115, 12.395], [5.706, 2.26, 7.486], [6.842, 6.506, 6.353], [10.055, 5.591, 17.337], [4.433, 10.204, 9.916], [9.729, 1.748, 11.341], [3.634, 5.739, 14.051], [5.082, 6.825, 10.988], [3.615, 4.619, 12.871], [2.977, 8.347, 11.134], [5.292, 9.143, 12.143], [2.021, 0.188, 10.627], [1.88, 0.953, 12.05], [10.224, 4.794, 11.39], [1.808, 2.898, 6.137], [3.081, 8.616, 6.997], [2.834, 2.413, 20.971], [2.926, 8.733, 25.376], [8.198, 2.569, 19.777], [6.426, 8.731, 25.372], [2.933, 7.646, 21.485], [1.244, 6.409, 21.214], [9.933, -0.101, 21.581], [4.677, 2.334, 24.938], [2.943, 5.202, 21.754], [4.641, 1.364, 21.256], [6.885, 4.071, 17.908], [1.305, -0.118, 19.776], [4.679, 3.803, 23.547], [8.178, 3.802, 23.556], [4.575, 6.354, 21.219], [2.935, 6.29, 25.32], [2.921, -0.048, 21.724], [1.176, 3.806, 23.559], [8.175, 2.329, 24.942], [4.27, 4.063, 17.218], [4.74, -0.209, 19.957], [9.925, 6.289, 25.327], [2.885, 9.071, 20.035], [1.15, 1.242, 21.258], [11.073, 2.254, 19.406], [9.928, 7.687, 21.504], [4.659, 7.808, 19.676], [2.93, 3.482, 25.368], [8.18, 1.077, 23.356], [6.873, 6.942, 14.829], [4.684, 6.332, 23.362], [1.168, 1.08, 23.361], [9.899, 5.158, 21.698], [6.429, 4.921, 23.844], [1.174, 9.052, 23.562], [8.179, 6.33, 23.365], [6.395, 2.455, 21.553], [4.674, 9.052, 23.555], [9.924, 3.481, 25.376], [8.299, 6.549, 21.19], [6.439, 3.792, 19.998], [4.677, 7.583, 24.948], [10.004, 9.014, 19.899], [1.176, 7.585, 24.955], [9.926, 4.922, 23.852], [1.182, 7.844, 19.698], [6.427, 1.038, 25.308], [8.176, 7.582, 24.952], [4.675, 1.077, 23.356], [6.385, -0.04, 21.703], [8.178, 9.049, 23.558], [6.427, 6.288, 25.321], [8.127, 6.02, 17.772], [1.174, 2.334, 24.946], [4.635, 4.968, 19.74], [6.427, 10.165, 23.839], [1.178, 6.332, 23.37], [9.924, 8.733, 25.38], [2.924, 10.169, 23.845], [6.423, 3.48, 25.368], [8.167, 1.231, 21.275], [2.539, 1.731, 17.983], [6.454, 5.231, 21.615], [4.916, 2.466, 19.492], [2.924, 1.042, 25.312], [9.924, 10.169, 23.846], [9.889, 3.775, 20.144], [2.929, 4.922, 23.846], [5.654, 8.332, 15.481], [9.922, 1.039, 25.319], [1.464, 0.242, 16.044], [9.952, 2.455, 21.649], [6.605, 7.817, 21.163], [11.236, 1.062, 17.794], [5.84, 4.233, 16.362], [1.328, 5.817, 16.624], [7.455, 5.248, 15.779], [3.053, 8.585, 15.348], [5.97, 2.809, 15.503], [9.488, 8.451, 15.303], [10.962, 7.585, 16.07], [8.28, 7.632, 16.447], [2.54, 6.551, 17.622], [3.008, 3.527, 18.999], [9.244, 10.098, 15.534], [1.172, 4.849, 19.817], [1.651, 4.163, 17.099], [6.298, 9.25, 20.012], [4.921, 5.598, 15.077], [4.606, 7.96, 17.25], [6.067, 6.511, 17.516], [10.283, 2.133, 16.941], [1.936, 9.704, 14.696], [8.497, 7.881, 13.917], [8.007, 10.073, 19.962], [6.331, 9.181, 18.264], [2.245, 5.729, 14.935], [2.642, 0.116, 13.25], [8.617, 7.517, 19.272], [11.066, 8.919, 13.938], [10.124, 10.161, 18.064], [6.665, 6.126, 13.046], [8.256, 5.093, 19.71]]}, "run_times": ["melt and quench of 2 cells with the learned potential PET-MAD, 64 runs (175 atoms): 2,319 to 5,600 s each on 4 vCPUs (AMD EPYC, Intel Xeon).", "r²SCAN relaxation, 127 runs (175 atoms): 278 to 2,631 s each on 16 vCPUs (AMD EPYC, Intel Xeon).", "HSE06 single point, 4 runs (175 atoms): 526 to 1,227 s each on 16 vCPUs (AMD EPYC, Intel Xeon)."]}